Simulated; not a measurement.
{"formula": "CoRh2Ir2", "space_group": "Immm", "property": "electric field gradients and quadrupole couplings", "method": {"name": "r²SCAN", "program": "dft", "known_error": "These runs use the DFT code's usual PAW data, as the ground state did."}, "notes": ["The gradients are for atoms at rest. Vzz is the tensor's principal value of largest size. A coupling is the size of eQVzz/h, for the isotope's tabulated quadrupole moment Q (Stone, IAEA, INDC(NDS)-0833, 2021).", "Spin–orbit coupling is left out, which can move the gradients at and beside Ir. In our tests it moved some heavy elements' by next to nothing, and Bi's in Bi₂Se₃ by over half.", "The gradients are those of the magnetic state, whose order, uneven filling of the orbitals or slight distortion can give a site a gradient or an asymmetry that the structure's symmetry forbids. Where it makes a site's atoms differ, the largest is given. An NQR line leaves out the hyperfine field of that order, which would split it.", "The remaining notes are on the crystal's structure and ground state.", "r²SCAN puts the magnetic metals Cr, Fe and Co too low in energy beside many of their compounds, so one that has been made can seem unstable, most of all where that element is among its competing phases.", "r²SCAN can give a metal moments that are too large, or that the real one lacks, and can choose the wrong order."], "caution": "Some of these results are doubtful; see the notes after them.", "structure": {"cell": {"a": 2.68, "b": 3.749, "c": 13.348}, "sites": [["Co", "2a", 0, 0, 0], ["Rh", "4i", 0, 0, 0.1976], ["Ir", "4i", 0, 0, 0.4036]], "relaxed_in": "r²SCAN", "starting_structure": "a calculated one from the Alexandria database"}, "values": {"sites": {"Co": {"Vzz_1e21_V_per_m2": 2.35, "asymmetry": 0.33, "isotope": "59Co", "quadrupole_coupling_size_MHz": 23.9, "highest_NQR_line_MHz": 5.06}, "Rh": {"Vzz_1e21_V_per_m2": 1.16, "asymmetry": 0.25}, "Ir": {"Vzz_1e21_V_per_m2": -6.17, "asymmetry": 0.48, "Vzz_axis": "along a (towards a neighbouring Ir)", "isotope": "191Ir", "quadrupole_coupling_size_MHz": 122, "highest_NQR_line_MHz": 63.1}}}, "ground_state": {"method": "r²SCAN", "program": "dft", "energy_above_hull_meV_per_atom": 43, "magnetic_order": "antiferromagnetic"}, "notes_on_the_results": {"notes": ["By Löwdin's projections in the DFT code, Ir's d orbitals hold 7.89 electrons, and dxy + dx²−y² − (dxz + dyz)/2 − dz² is −0.01, with z along the axis of Vzz. These counts move charge from anions to cations, so they compare only between sites with like neighbours, and to about 0.03 electron. A positive imbalance makes Vzz more positive, but uneven p orbitals, which aren't counted, often outweigh it.", "The gradient at Ir is less sure than the known error says.", "At Co and Rh, a coarser mesh of k-points may change the gradient by up to a quarter, or by 0.04 × 10²¹ V/m² where it is small."]}, "run_times": {"this_property": ["r²SCAN single point with electric field gradients (10 atoms, 3,000 k-points, spin-polarised): 61 s on 16 vCPUs (Intel Xeon).", "r²SCAN single point with electric field gradients on a coarser k-mesh as a check (10 atoms, 1,440 k-points, spin-polarised): 75 s on 16 vCPUs (Intel Xeon).", "r²SCAN single point (10 atoms, 640 k-points, spin-polarised): 47 s on 16 vCPUs (AMD EPYC).", "Together these used 49 vCPU-minutes."]}}